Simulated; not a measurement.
{"formula": "Li3Cd2IrO6", "space_group": "C2/m", "property": "band gap", "method": {"name": "HSE06, without phonons or spin–orbit coupling", "program": "dft", "known_error": "In our one test on a magnet of a 4d or 5d metal HSE06's gap was about 2 eV wider than the measured one, and in 44 magnetic insulators of 3d metals it missed by 0.7 eV on average."}, "notes": ["Whether the gap is direct is judged in the zone of the magnetic cell, which is twice as large as the crystal's primitive cell and folds its bands.", "HSE06 with spin–orbit coupling isn't set up here for magnets.", "Spin–orbit coupling, which is left out, may change this gap.", "The remaining notes are on the crystal's structure and ground state.", "The ground state's two gaps alone don't show whether spin–orbit coupling has inverted the bands.", "Without a U, r²SCAN can turn an insulating oxide or halide with moments into a metal.", "The magnetic orders were compared without spin–orbit coupling, which is strong on Ir, and can change which is lowest.", "r²SCAN can give a metal moments that are too large, or that the real one lacks, and can choose the wrong order."], "caution": "Some of these results are doubtful; see the notes after them.", "values": {"band_gap_eV": 0.57, "gap_type": "indirect", "least_direct_gap_eV": 0.77, "band_gap_with_spin_orbit_eV": null}, "structure": {"cell": {"a": 5.484, "b": 9.925, "c": 5.131, "beta": 109.01}, "sites": [["Li", "2a", 0, 0, 0], ["Li", "4g", 0, 0.3698, 0], ["Cd", "4h", 0, 0.1715, 0.5], ["Ir", "2d", 0, 0.5, 0.5], ["O", "4i", 0.2727, 0, 0.7319], ["O", "8j", 0.215, 0.3594, 0.7406]], "relaxed_in": "r²SCAN", "starting_structure": "a calculated one, made by putting other elements into a structure from the Materials Project or the Crystallography Open Database and relaxing it with the learned potential PET-OMat"}, "ground_state": {"method": "r²SCAN", "program": "dft", "energy_above_hull_meV_per_atom": 70, "band_gap_eV": 0.0, "band_gap_with_spin_orbit_eV": 0.08, "magnetic_order": "antiferromagnetic", "kind_of_order_is_decided_in_this_method": false}, "notes_on_the_results": {"notes": ["HSE06 can hold up moments and open a false gap in a compound of a 4d or 5d metal that is really a metal, as many ruthenates and molybdates are.", "The structure was relaxed as a metal's, since r²SCAN leaves it no gap.", "The remaining notes are on the crystal's structure and ground state.", "The magnetic order is undecided, since the lowest states are too close to rank with confidence.", "By the formula's charges, its Ir has four 5d electrons, and in an octahedron spin–orbit coupling usually leaves such an ion with no moment (J = 0). So the real crystal may well have no moments on Ir, and no order of them. In our tests K₂OsBr₆ and Ba₂YIrO₆ kept their moments even with the coupling, though both are really non-magnetic (Warzanowski et al., doi:10.1103/PhysRevB.108.125120, 2023; and Hammerath et al., arXiv:1707.06027, 2017)."]}, "run_times": {"this_property": ["HSE06 single point with band energies, 2 runs (24 atoms, 75 k-points, spin-polarised): 92 s (bands at 15 k-points) and 4.0 min (bands at 5 k-points) on 16 vCPUs.", "HSE06 single point with band energies (24 atoms, 75 k-points, bands at 15 k-points, spin-polarised): 64 s on 32 vCPUs (Intel Xeon).", "PBEsol+U single point (24 atoms, 12 k-points, spin-polarised): 26 s on 4 vCPUs (Intel Xeon).", "PBEsol+U search for the lowest filling of the orbitals (24 atoms, 12 k-points, spin-polarised, light settings): 2.2 min on 4 vCPUs (Intel Xeon).", "PBEsol+U single point, 5 runs (24 atoms, 12 k-points, spin-polarised): 9 to 20 s each on 4 vCPUs (Intel Xeon), summing to 77 s.", "Together these used 2.3 vCPU-hours."]}}